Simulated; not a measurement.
{"formula": "C14H13NOS", "space_group": "P2_1", "property": "effective masses", "method": {"name": "r²SCAN+rVV10 without spin–orbit coupling or phonons, as the bare bands' conductivity masses, averaged over each edge's carriers at 300 K", "program": "The DFT code and BoltzTraP2 26.3.1"}, "notes": ["A carrier's mass is the harmonic mean over directions.", "The distance to the next band is the least at one k-point, among the states within 0.1 eV of the edge.", "A density-of-states mass gives the effective density of states at 300 K, and can lie under the conductivity mass where a band isn't parabolic.", "Values are capped at 50 mₑ. A heavier mass is only rough, and the interpolation's noise can make it far too light.", "Coordinates of k are in the reciprocal axes of the conventional cell.", "The remaining notes are on the crystal's structure and ground state.", "In a crystal of molecules, the gap in r²SCAN+rVV10 was typically 35 to 45% narrower than by G₀W₀ in our tests."], "values": {"electron_mass_mₑ": 9.1, "electron_masses_by_direction_mₑ": {"along b": 3.2, "at 4° from a": "over 50", "at 4° from the normal to the ab plane": "over 50"}, "electron_density_of_states_mass_mₑ": 13, "effective_density_of_conduction_states_at_300_K_per_cm3": 1.2e+21, "conduction_bottom_at": "zone-boundary point k = (0, 0.5, 0)", "distance_to_the_next_conduction_band_eV": 0.0, "hole_mass_mₑ": 10, "hole_masses_by_direction_mₑ": {"at 2° from c": 6.1, "along b": 9.2, "at 2° from the normal to the bc plane": "over 50"}, "hole_density_of_states_mass_mₑ": 7.7, "effective_density_of_valence_states_at_300_K_per_cm3": 5.4e+20, "valence_top_at": "zone-boundary point k = (0.5, 0, −0.5)", "distance_to_the_next_valence_band_eV": 0.0}, "structure": {"cell": {"a": 9.81, "b": 5.85, "c": 9.761, "beta": 103.84}, "sites": [["C", "2a", 0.0505, 0.0113, 0.1845], ["C", "2a", 0.0591, 0.5359, 0.7343], ["C", "2a", 0.0959, 0.1373, 0.0836], ["C", "2a", 0.1013, 0.6483, 0.3118], ["C", "2a", 0.2048, 0.0062, 0.0487], ["C", "2a", 0.2254, 0.6118, 0.4351], ["C", "2a", 0.2212, 0.81, 0.1272], ["C", "2a", 0.2689, 0.7828, 0.5356], ["C", "2a", 0.2964, 0.4037, 0.4497], ["C", "2a", 0.3038, 1, 0.9546], ["C", "2a", 0.3282, 0.6552, 0.0934], ["C", "2a", 0.3794, 0.7431, 0.6513], ["C", "2a", 0.4077, 0.3643, 0.5661], ["C", "2a", 0.4481, 0.533, 0.6678], ["H", "2a", 0.0386, 0.6766, 0.6581], ["H", "2a", 0.0534, 0.2993, 0.0404], ["H", "2a", 0.0716, 0.4852, 0.2584], ["H", "2a", 0.1646, 0.5587, 0.8017], ["H", "2a", 0.2137, 0.9449, 0.5247], ["H", "2a", 0.2505, 0.0036, 0.8423], ["H", "2a", 0.2638, 0.2713, 0.3704], ["H", "2a", 0.2865, 0.4889, 0.0507], ["H", "2a", 0.3834, 0.1355, 0.9749], ["H", "2a", 0.4116, 0.8746, 0.7303], ["H", "2a", 0.4181, 0.6221, 0.1827], ["H", "2a", 0.4623, 0.2017, 0.5759], ["H", "2a", 0.4664, 0.0038, 0.2405], ["O", "2a", 0.3754, 0.7814, 0.9866], ["N", "2a", 0.1279, 0.8134, 0.2105], ["S", "2a", 0.0543, 0.266, 0.6374]], "relaxed_in": "r²SCAN+rVV10", "starting_structure": "a measured one from the Crystallography Open Database"}, "ground_state": {"method": "r²SCAN+rVV10", "program": "dft", "energy_above_hull_meV_per_atom": 230, "magnetic_order": "none"}, "notes_on_the_results": {"notes": ["Electrons, whose edge lies at the zone-boundary point k = (0, 0.5, 0): 3.25 mₑ along b, 53 at 4° from a and 290 at 4° from the normal to the ab plane, with a harmonic mean of 9.09. Their density-of-states mass, with all bands and valleys, is 13.4 mₑ. Two bands meet at the edge, to within 5 meV.", "Holes, whose edge lies at the zone-boundary point k = (0.5, 0, −0.5): 6.09 mₑ at 2° from c, 9.18 along b and 74 at 2° from the normal to the bc plane, with a harmonic mean of 10.5. Their density-of-states mass, with all bands and valleys, is 7.70 mₑ. At the edge's own wavevector, the next band lies 0.04 eV lower. Among the states within 0.1 eV of the edge, that vertical distance falls to zero."], "on_the_method": {"known_error": "We have no test on crystals of molecules or on bands as narrow as its electrons' and holes', whose masses depend strongly on the functional, and whose real carriers often hop as small polarons."}}, "run_times": {"this_property": ["r²SCAN+rVV10 single point with band energies, 6 runs (60 atoms, 16 k-points): from 13 s (bands at 1 k-point) to 2.4 min (bands at 320 k-points) on 16 vCPUs (Intel Xeon), summing to 7.1 min.", "BoltzTraP2, band interpolation and Boltzmann transport (60 atoms, 7 bands, 279 irreducible k-points): 4 s on 4 vCPUs (Intel Xeon).", "Together these used 1.9 vCPU-hours."]}}